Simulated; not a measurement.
{"formula": "Ag2V4O11", "space_group": "C2/m", "property": "point defect", "of": {"defect": "Mo on V's site", "site": ["V", "4i", 0.1461, 0, 0.15]}, "method": {"name": "HSE06 supercell at one k-point, with the atoms held where r²SCAN left them after a search in PBEsol, and corrected for its size", "program": "VASP 6.6.1, with our DFT code for the band gap and the permittivities, and pydefect 0.10.1 for the correction"}, "notes": ["Only the nearest neighbours are listed, so longer bonds may be left out.", "The remaining notes are on the crystal's structure and ground state.", "r²SCAN puts Cu's and Ag's filled d levels too high, so such a compound's gap is typically 0.8 to 1.5 eV too narrow, and can close."], "caution": "Some of these results are doubtful; see the notes after them.", "values": {"host_band_gap_eV": 1.9, "stable_charges": [1, 0], "transition_levels": [{"charges": "+1/0", "above_valence_band_eV": null, "below_conduction_band_eV": null}]}, "structure": {"cell": {"a": 15.271, "b": 3.542, "c": 9.449, "beta": 127.24}, "sites": [["Ag", "4i", 0.1172, 0, 0.7261], ["V", "4i", 0.1461, 0, 0.15], ["V", "4i", 0.3663, 0, 0.5776], ["O", "2a", 0, 0, 0], ["O", "4i", 0.1652, 0, 0.4092], ["O", "4i", 0.1782, 0, 0.0172], ["O", "4i", 0.3187, 0, 0.3584], ["O", "4i", 0.3465, 0, 0.7819], ["O", "4i", 0.5005, 0, 0.3119]], "relaxed_in": "r²SCAN", "starting_structure": "a measured one from the Crystallography Open Database"}, "ground_state": {"method": "r²SCAN", "program": "our DFT code", "energy_above_hull_meV_per_atom": 4, "magnetic_order": "none"}, "notes_on_the_results": {"notes": ["Charges from +2 to −1 were calculated, in a supercell of 102 atoms whose images lie 10.1 Å apart. There, at one mean-value k-point, away from Γ, VASP relaxed 14 defect structures with PBEsol, and then, with r²SCAN, the best at each charge that the defect held. A relaxation stops, often at its first step in the second functional, once it is predicted to gain under 4 meV more in the first or 8 meV in the second, and that gain is counted. One that runs out of steps may have up to 50 meV left. The size correction (after Kumagai and Oba) uses a static permittivity of 10 to 51 by axis. Of two sites it is on the one that is lowest at a charge of +1, by 0.28 eV in PBEsol. Its other charges were started only there, and on another site its levels may differ.", "VASP then ran HSE06 on two of the defect's structures and on the perfect cell, with the atoms held. Those are the states that were stable in r²SCAN or might become so, with any other spin that lay lowest in PBEsol but that neither of the two could hold, and the hybrid hasn't tested any other charge. The valence-band top is the perfect cell's highest level, moved by r²SCAN's step from its k-point to the true top, and the gap of 1.9 eV is HSE06's by our DFT code.", "A carrier is widely spread in the hybrid. In so small a cell its exchange with itself and the size correction then make its level too deep, so that isn't settled.", "As the Fermi level rises through the gap, the defect's charge goes from +1 to 0. (+1/0) isn't settled, and came out 1.54 eV above the valence-band top and 0.36 eV below the conduction-band bottom. No negative state was found to be stable in the gap.", "Counting from the valence-band top, the study from r²SCAN's energies, in the same gap, has (+1/0) shallow, about 0.027 eV from the conduction-band bottom by a hydrogen-like model.", "At a charge of +1, it has 4 O at 1.70 to 1.90 Å, where V had 4 O at 1.60 to 1.86 Å. At a charge of 0, with one unpaired electron and 34% of the atoms' spin on three V, it has 4 O at 1.69 to 1.90 Å, where V had 4 O at 1.60 to 1.86 Å.", "At a charge of 0, HSE06 leaves a force of 0.9 eV/Å, net of any in the perfect cell, on an atom, so that state might gain up to some tenths of an eV by relaxing. At a charge of 0 a carrier has a wide orbital, which in so small a cell gains up to 0.11 eV too much by exchange with itself, so it may be bound that much less.", "Where Mo has a partly filled d or f shell, its levels are less sure, since its structures and spins come from semilocal functionals, and a hybrid too can misplace such a shell. At a charge of −1 the extra electrons spread widely from each of the search's usual starting structures that settled in PBEsol, whose conduction band lies too low. So four distorted starting structures were relaxed again at a k-point where that band lies 0.12 eV higher. None gave a settled structure with those electrons localised in the gap. A DX centre isn't ruled out."], "on_the_method": {"known_error": "Twenty donors' levels were 0.13 eV from measured ones on average, but the eight deeper than 0.1 eV were 0.3 off and the worst 1.2."}}, "run_times": {"this_property": ["Our DFT code, r²SCAN single point (17 atoms, 48 k-points): 9 s on 4 vCPUs (AMD EPYC).", "Our DFT code, HSE06 single point with band energies (17 atoms, 81 k-points, bands at 8 k-points): 3.9 min on 16 vCPUs (AMD EPYC).", "Our DFT code, r²SCAN single point with band energies (17 atoms, 108 k-points, bands at 4 k-points): 21 s on 4 vCPUs (AMD EPYC).", "Our DFT code, r²SCAN DFPT Γ-point phonons, permittivity and Born charges with their ground state (17 atoms, 120 k-points, further k-points of its own for the field's response): 73 s on 16 vCPUs (AMD EPYC).", "pydefect, finite-size charge corrections, 14 runs: 2 to 4 s each on 4 vCPUs, summing to 41 s.", "Its runs, timed or not, include those on the perfect crystal, and the semilocal search for the defect's structures."]}}